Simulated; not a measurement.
{"formula": "Ho3TaO7", "space_group": "C222_1", "property": "band gap under pressure", "method": {"name": "r²SCAN, from cells of slightly less and more volume with the shape and atoms relaxed, at 0 K", "program": "our DFT code", "known_error": "In our tests of r²SCAN on nine mostly stiff crystals without moments, the gap's dE/d ln V was on average 1.0 eV from the measured one and its dE/dP 7 meV per GPa, though a soft crystal's error per GPa can be many times that; none of those tests used our PAW files with 4f in the core."}, "notes": ["With 4f held in the core, the band edges are those of the other electrons, and the real crystal may have a 4f level between them.", "The slopes leave out spin–orbit coupling, which can change them.", "The remaining notes are on the crystal's structure and ground state.", "Ho is calculated as trivalent, with its 4f electrons held in the core, so their moment and levels are left out. Its PAW file is pslibrary's, regenerated with an added f projector that was set by agreement with VASP.", "The gap in r²SCAN is usually too narrow, but the 4f levels that are left out, above all Pr's and Tb's, can really lie inside a wide gap, and make the real one narrower still.", "The ground state's values with spin–orbit coupling are our DFT code's without it, plus the changes that VASP finds in r²SCAN, since our DFT code can't add it with our PAW files that hold 4f electrons in the core."], "caution": "Some of these results are doubtful; see the notes after them.", "structure": {"cell": {"a": 7.48, "b": 10.425, "c": 7.38}, "sites": [["Ho", "4a", 0.0354, 0, 0], ["Ho", "8c", 0.2322, 0.2679, 0.759], ["Ta", "4a", 0.5019, 0, 0], ["O", "4b", 0, 0.1292, 0.25], ["O", "4b", 0, 0.5699, 0.25], ["O", "4b", 0, 0.8607, 0.25], ["O", "8c", 0.1797, 0.371, 0.0448], ["O", "8c", 0.2063, 0.377, 0.4757]], "relaxed_in": "r²SCAN", "starting_structure": "a calculated one from the Materials Project"}, "values": {"gap_slope_with_pressure_meV_per_GPa": -0.7, "gap_slope_with_log_volume_eV": 0.11, "least_direct_gap_slope_with_log_volume_eV": null, "hydrostatic_bulk_modulus_GPa": 151}, "ground_state": {"method": "r²SCAN", "program": "our DFT code", "energy_above_hull_meV_per_atom": 0, "band_gap_eV": 4.02, "band_gap_with_spin_orbit_eV": 3.93, "magnetic_order_without_4f_moments": "none"}, "notes_on_the_results": {"notes": ["With 2% less and more volume (steps of 0.02 in ln V), and the shape and atoms relaxed, the pressure changes by +3.11 and −2.94 GPa, which is a bulk modulus of 151 GPa. Each 1% of volume changes a by 0.56%, b by 0.27% and c by 0.17%.", "The r²SCAN gap changes by −5 meV when squeezed and by 0 meV when stretched, so dE/d ln V is 0.11 eV and dE/dP is −0.7 meV per GPa. The two sides differ, so that slope is rough.", "The least direct gap changes by −99 meV when squeezed and by −18 meV when stretched. Those make no single slope. The squeezed side alone gives a dE/d ln V of 4.93 eV and the stretched side −0.91, and neither counts as a result.", "A slope of under 1 eV in the volume is within the method's error, so even its sign is unsure."]}, "run_times": {"this_property": ["Our DFT code, r²SCAN relaxation in a fixed cell, 8 runs (22 atoms, 128 k-points): from 23 s (2 steps) to 47 s (5 steps) on 16 vCPUs (AMD EPYC), summing to 4.8 min.", "Our DFT code, r²SCAN single point with band energies, 3 runs (22 atoms, 36 k-points, bands at 36 k-points): 13 to 14 s each on 16 vCPUs (AMD EPYC), summing to 41 s.", "Together these used 88 vCPU-minutes."]}}